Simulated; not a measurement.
{"formula": "Zr2PdSi2", "space_group": "C2/m", "property": "band gap", "method": {"name": "HSE06, without phonons or spin–orbit coupling", "program": "dft", "known_error": "In our tests HSE06 closed several narrow gaps, of up to 0.3 eV, and an optical one of 0.75 eV. A zero can also be false where the real crystal has a lower symmetry."}, "values": {"band_gap_eV": 0.0}, "structure": {"cell": {"a": 10.291, "b": 3.942, "c": 9.557, "beta": 118.23}, "sites": [["Zr", "4i", 0.0102, 0, 0.1831], ["Zr", "4i", 0.1904, 0, 0.601], ["Pd", "4i", 0.2806, 0, 0.1349], ["Si", "4i", 0.3699, 0, 0.932], ["Si", "4i", 0.478, 0, 0.6132]], "relaxed_in": "r²SCAN", "starting_structure": "a calculated one from the Alexandria database"}, "ground_state": {"method": "r²SCAN", "program": "dft", "energy_above_hull_meV_per_atom": 34, "band_gap_eV": 0.0, "magnetic_order": "none"}, "run_times": {"this_property": ["HSE06 single point with band energies (10 atoms, 108 k-points, bands at 9 k-points): 29 s on 16 vCPUs (AMD EPYC)."]}}